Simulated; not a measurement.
{"formula": "TiPt6In", "space_group": "P4/mmm", "property": "optical response and colour of a metal", "method": {"name": "r²SCAN", "program": "dft", "known_error": "In our tests on 21 metals, its reflectance near 633 nm missed the measured one by 4 percentage points in the median, but by 19 to 28 in copper, TiN and AuAl₂, and in an earlier test by 38 in VN."}, "notes": ["The spectrum is that of independent particles, without local fields or spin–orbit coupling. The free electrons' damping isn't calculated, but taken as 0.1 eV. The transitions between bands are smeared by 0.1 eV, and their lifetimes, which would smooth peaks and dips, are left out.", "A reflectance is a flat surface's at normal incidence, and the colour is that of its mirror reflection in daylight. They and ε are means over polarisations. The film is free-standing and has that mean ε, and the sunlight is AM1.5G. The sphere is far smaller than the wavelength, and a value for a range is a mean over photon energy.", "The lowest plasmon is taken as the first energy at which ε₁ rises through zero with an ε₂ under 2, or under 5 if that zero is sharp."], "structure": {"cell": {"a": 3.963, "c": 7.945}, "sites": [["Ti", "1a", 0, 0, 0], ["Pt", "1c", 0.5, 0.5, 0], ["Pt", "1d", 0.5, 0.5, 0.5], ["Pt", "4i", 0, 0.5, 0.2377], ["In", "1b", 0, 0, 0.5]], "relaxed_in": "r²SCAN", "starting_structure": "a calculated one from the Alexandria database"}, "values": {"unscreened_plasma_energy_of_free_electrons_eV": 3.39, "polarisation_of_plasmon_and_onset": "none, as they are those of the mean ε", "lowest_plasmon_eV": null, "interband_onset_eV": null, "reflectance_percent": {"450 nm": 66, "550 nm": 64, "633 nm": 61, "650 nm": 60}, "permittivity_at_633_nm": {"ε1": 11, "ε2": 38}, "interband_ε2": {"0.5 eV": 16, "0.75 eV": 30, "1 eV": 42, "1.25 eV": 50, "1.5 eV": 39, "2 eV": 39, "3 eV": 21, "5 eV": 5.7}, "colour_CIELAB": {"L*": 84, "a*": -3, "b*": -2, "C*": 4}, "sunlight_absorbed_by_an_opaque_piece_percent": 38, "daylight_through_a_10_nm_film_percent": 9, "width_of_hyperbolic_range_eV": 0.0, "absorption_of_a_small_sphere_in_water_um2_per_um3": {"400 to 700 nm": 8.3, "700 to 1350 nm": 2.7}, "mean_interband_ε2_from_800_to_2500_nm": 37}, "ground_state": {"method": "r²SCAN", "program": "dft", "energy_above_hull_meV_per_atom": 0, "magnetic_order": "none"}, "notes_on_the_results": {"notes": ["The mean ε₁ first rises through zero at 0.47 eV, but with an ε₂ of 26 that is too damped to count as a plasmon. The mean ε has no plasmon up to 24 eV.", "Up to 8 eV, the mean ε₂ of the transitions between bands has a local peak of 50 at 1.2 eV. It is already over 1 at 0.3 eV, the lowest energy that is looked at, so no onset is given.", "The absorption of a small sphere of it in water has no strong, clear peak between 0.5 and 5 eV, but rises to 90 μm² per μm³ by 5 eV. The sphere's plasmon needs ε₁ near −3.5 and a small ε₂."]}, "run_times": {"this_property": ["r²SCAN single point with independent-particle optics (8 atoms, 486 k-points, 74 empty bands, k·p interpolation between the k-points): 12 min on 4 vCPUs (AMD EPYC)."]}}